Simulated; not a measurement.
{"formula": "CsRbTl2Cl8", "space_group": "I-4", "property": "refractive index and optical absorption", "method": {"name": "r²SCAN+rVV10 by independent particles, moved to HSE06's gap, without excitons, local fields, phonons or spin–orbit coupling", "program": "dft", "known_error": "In our tests on 54 crystals with direct gaps over 1.2 eV, it missed the refractive index measured below the gap by 3% on average, while Abbe numbers were about a quarter too high, and absorption near the edge was often only half the measured."}, "notes": ["The onsets share the error of HSE06's gap. In our tests on 150 semiconductors to which it gave 1 to 4 eV, HSE06 missed the measured gap by 0.3 eV on average, and was up to about 1 eV too narrow in ionic ones.", "The remaining notes are on the crystal's structure and ground state.", "The gap of a halide in r²SCAN+rVV10 is typically 25 to 35% too narrow, by our tests."], "values": {"refractive_index_at_long_wavelengths": 1.74, "electronic_permittivity": 3.03, "refractive_index_at_589_nm": 1.79, "refractive_index_at_589_nm_by_polarisation": {"across c": 1.79, "along c": 1.78}, "birefringence_at_long_wavelengths": 0.017, "birefringence_at_589_nm": 0.018, "abbe_number": 21, "onset_of_direct_absorption_at_1_per_μm_eV": 3.87, "onset_above_band_gap_eV": 0.01, "onset_of_direct_absorption_at_10_per_μm_eV": 4.18, "direct_absorption_at_589_nm_per_μm": 0, "efficiency_of_an_ideal_solar_cell_0.5_μm_thick_by_direct_absorption_percent": 0.1}, "structure": {"cell": {"a": 7.209, "c": 15.446}, "sites": [["Cs", "2a", 0, 0, 0], ["Rb", "2c", 0, 0.5, 0.25], ["Tl", "2b", 0, 0, 0.5], ["Tl", "2d", 0, 0.5, 0.75], ["Cl", "8g", 0.1581, 0.2328, 0.4102], ["Cl", "8g", 0.1736, 0.7286, 0.8356]], "relaxed_in": "r²SCAN+rVV10", "starting_structure": "a calculated one from the Alexandria database"}, "ground_state": {"method": "r²SCAN+rVV10", "program": "dft", "energy_above_hull_meV_per_atom": 35, "magnetic_order": "none"}, "notes_on_the_results": {"notes": ["Every transition is moved up by 0.93 eV, which makes the least direct gap 3.86 eV, as in HSE06. That is also its band gap.", "The transition across r²SCAN+rVV10's least direct gap, at Γ, is allowed: its Kane energy 2|p|²/m is 1.73 eV, as a mean over polarisations (1.7 across c and 1.9 along c). That is summed over the 3 transitions within about 0.03 eV of the lowest.", "The polarisations' onsets lie close together: their spread, from where one reaches 1 per μm to where all do, is 0.01 eV.", "Up to 11 eV, the mean ε₂, smoothed by 0.1 eV, has peaks of 2.4 at 5.0 eV, 3.8 at 5.9 eV and 4.4 at 9.3 eV."]}, "run_times": {"this_property": ["HSE06 single point with band energies (12 atoms, 32 k-points, bands at 2 k-points): 44 s on 16 vCPUs (AMD EPYC).", "r²SCAN+rVV10 single point with independent-particle optics (12 atoms, 4×4×4 k-mesh, 120 bands, k·p interpolation between the k-points): 42 s on 4 vCPUs (AMD EPYC).", "r²SCAN+rVV10 single point with independent-particle optics (12 atoms, 4×4×4 k-mesh, 1 k-point for the optics, 29 empty bands): 45 s on 4 vCPUs (AMD EPYC).", "Together these used 18 vCPU-minutes."]}}